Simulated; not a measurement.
{"formula": "FeScIrO6", "space_group": "P-31c", "property": "lattice thermal conductivity", "of": {"temperature_K": 300}, "method": {"name": "the phonons' Boltzmann equation with three-phonon, four-phonon and isotope scattering but none by spins, and wave-like tunnelling between branches, on forces from r²SCAN+U", "program": "The DFT code, phono3py 4.13 and FourPhonon 1.3, with our own scripts for the force constants", "known_error": "In our test of r²SCAN near 300 K on 44 crystals that are bonded in three dimensions, it lay typically 13% above single crystals' measured values and 50% above polycrystals', and one in ten was off by a factor of 2. None of those was a metal or a magnet, or held hydrogen."}, "notes": ["The crystal is taken as perfectly ordered, and any mixing of its elements on one kind of site, as in a solid solution, would usually lower the conductivity, and greatly if their masses differ widely.", "The conductivity is a mean over directions, for the perfect lattice as it is at 0 K, whether or not that survives to this temperature.", "The force constants were fitted to the forces in 78 randomly displaced supercells, without the long-range forces of Born charges, for which the crystal's gap in r²SCAN+U is too narrow.", "The forces are those of the ferrimagnetic state that was calculated, at 0 K. Heat that the spins carry is left out, and so is their scattering of phonons. That scattering would lower the lattice's part, above all where the spins are disordered. In our test at 300 K, MnF₂, MnO and MnTe, and NiO and Fe₂O₃ with a U, came out at 0.7 to 1.4 times their measured conductivities, but Cr₂O₃ at 3.4 times.", "The strongest bonds set the cubic forces' share, which says little of a loosely held atom.", "The carriers' medians are weighted by the heat that each mode carries, and that of the free path needn't be the product of the other two. These medians follow whichever modes still carry the heat, so more scattering can raise them.", "Branches are counted from the lowest at each wavevector.", "The phonons' mesh has 405 wavevectors, and a listed mode's share of the heat is that of all its equivalent wavevectors together. The modes nearest Γ also stand for the longer waves that the mesh misses, so their shares, and those of the lowest frequencies, depend on the mesh.", "Tunnelling between branches is in the conductivity, and is left out of the shares of the heat and of the medians.", "The heat capacity and the diffusivity too are the vibrations' alone.", "Wavevectors q are in the reciprocal axes of the conventional cell.", "The values leave out spin–orbit coupling.", "The remaining notes are on the crystal's structure and ground state.", "The magnetic orders were compared without spin–orbit coupling, which is strong on Ir, and can change which is lowest.", "r²SCAN+U can choose the wrong magnetic order, or give one to a crystal that really has none."], "caution": "The crystal's structure or ground state is in some doubt; see the notes after the results.", "values": {"conductivity_W_per_m_K": 5.4, "conductivity_by_axis_W_per_m_K": {"a": 5.6, "b": 5.6, "c": 5.0}, "isotopically_pure_conductivity_W_per_m_K": 5.4, "conductivity_in_100_nm_grains_W_per_m_K": 3.7, "conductivity_by_axis_within_one_100_nm_grain_W_per_m_K": {"a": 3.8, "b": 3.8, "c": 3.5}, "frequency_below_which_heat_is_carried_in_100_nm_grains_cm-1": {"50%": 81, "90%": 265}, "percent_of_heat_by_the_lowest_three_branches_in_100_nm_grains": 63, "lattice_thermal_diffusivity_mm2_per_s": 1.9, "isochoric_heat_capacity_MJ_per_m3_K": 2.89, "heat_carriers": {"median_free_path_nm": 38, "median_speed_km_per_s": 3.2, "median_lifetime_ps": 10, "percent_of_heat_capacity_that_carries_half_the_heat": 0.59}, "frequency_below_which_heat_is_carried_cm-1": {"50%": 64, "90%": 239}, "percent_of_heat_by_frequency_cm-1": {"0 to 50": 25, "50 to 100": 50, "100 to 150": 10, "150 to 200": 3, "200 to 250": 4, "250 to 300": 3, "300 to 350": 2, "over 350": 4}, "percent_of_heat_by_branch": {"1": 27, "2": 22, "3": 25, "4": 3, "5": 3, "6": 1, "7 to 54": 18}, "modes_that_carry_the_most_heat": [{"branch": 3, "at": "q = (1/9, 0, 0)", "equivalent_wavevectors": 6, "frequency_cm-1": 57, "speed_km_per_s": 6.5, "lifetime_ps": 21, "percent_of_heat": 10.0}, {"branch": 1, "at": "q = (1/9, 0, 1/5)", "equivalent_wavevectors": 12, "frequency_cm-1": 36, "speed_km_per_s": 3.2, "lifetime_ps": 47, "percent_of_heat": 9.2}, {"branch": 3, "at": "q = (0, 0, 1/5)", "equivalent_wavevectors": 2, "frequency_cm-1": 42, "speed_km_per_s": 5.3, "lifetime_ps": 50, "percent_of_heat": 5.4}, {"branch": 3, "at": "q = (1/9, 0, 1/5)", "equivalent_wavevectors": 12, "frequency_cm-1": 73, "speed_km_per_s": 5.9, "lifetime_ps": 7.0, "percent_of_heat": 4.7}, {"branch": 2, "at": "q = (1/9, 0, 0)", "equivalent_wavevectors": 6, "frequency_cm-1": 34, "speed_km_per_s": 4.0, "lifetime_ps": 26, "percent_of_heat": 4.6}, {"branch": 2, "at": "q = (1/9, 0, 1/5)", "equivalent_wavevectors": 12, "frequency_cm-1": 41, "speed_km_per_s": 3.8, "lifetime_ps": 13, "percent_of_heat": 3.6}, {"branch": 1, "at": "q = (1/9, 1/9, 0)", "equivalent_wavevectors": 6, "frequency_cm-1": 52, "speed_km_per_s": 3.4, "lifetime_ps": 24, "percent_of_heat": 2.4}, {"branch": 2, "at": "q = (2/9, −1/9, 1/5)", "equivalent_wavevectors": 6, "frequency_cm-1": 63, "speed_km_per_s": 3.3, "lifetime_ps": 27, "percent_of_heat": 2.3}], "heat_capacity_weighted_anharmonic_linewidth_percent_of_frequency": 2.1, "cubic_forces_at_classical_thermal_displacements_percent_of_harmonic": 15, "four_phonon_percent_of_heat_carrying_phonons_scattering": 4, "tunnelling_percent_of_conductivity": 7}, "structure": {"cell": {"a": 5.09, "c": 8.705}, "sites": [["Fe", "2b", 0, 0, 0], ["Sc", "2c", "1/3", "2/3", 0.25], ["Ir", "2d", "2/3", "1/3", 0.25], ["O", "12i", 0.0224, 0.3476, 0.6263]], "relaxed_in": "r²SCAN+U (U = 2.5 eV on Fe)", "starting_structure": "a calculated one from the Alexandria database"}, "ground_state": {"method": "r²SCAN+U", "program": "dft", "energy_above_hull_meV_per_atom": 99, "magnetic_order": "ferrimagnetic"}, "notes_on_the_results": {"notes": ["The conductivity would be 4% higher without four-phonon scattering, and 1% higher in the relaxation-time approximation.", "Our own correction for the longest sound waves, which phono3py's mesh samples poorly, gives 16% of the conductivity.", "The grains' walls are taken to scatter every phonon. The conductivity in grains includes 0.36 W/(m K) of tunnelling, which was calculated again with the walls' scattering added to the modes' widths. The values by axis within one grain include tunnelling.", "Tunnelling isn't calculated again for the mean values without four-phonon scattering and with one isotope of each element, but is held at 0.36 W/(m K).", "By the fitted force constants, the lowest optical mode at Γ is 104 cm⁻¹, moving the atoms mostly along c, with 63% of its kinetic energy on Ir and 29% on Sc; and the lowest mode of the waves that double the cell, at A, is 68 cm⁻¹, moving the atoms mostly perpendicular to c, with 52% of its kinetic energy on Ir, 22% on O, 14% on Fe and 12% on Sc. A mode can be low because its atoms are heavy, so these shares needn't show which atom is held most loosely.", "A separate calculation of its harmonic spectrum, by frozen waves, found no imaginary mode at its own wavevectors.", "The remaining notes are on the crystal's structure and ground state.", "The crystal has moments on Ir, which has no U, and in our tests on such compounds so narrow a gap in r²SCAN+U was typically a seventh of HSE06's."]}, "run_times": {"this_property": ["Drawing of randomly displaced supercells: 2 s on 4 vCPUs (AMD EPYC).", "r²SCAN+U single point, 82 runs (spin-polarised): from 41 s (54 atoms, 3×3×3 k-mesh) to 3.9 min (90 atoms, 48 k-points) on 16 vCPUs, summing to 2.0 h.", "phono3py and FourPhonon, phonon Boltzmann transport with three-phonon scattering and randomly sampled four-phonon processes, after a fit of force constants to given forces (18 atoms, 405 three-phonon q-points): 5.2 min on 16 vCPUs (AMD EPYC).", "Together these used 34 vCPU-hours."]}}